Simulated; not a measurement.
{"formula": "CeHo3S6", "space_group": "P2_1/m", "property": "a calculation that gave no result", "of": {"calculation": "small strains"}, "method": {"name": "small strains, for the crystal as relaxed in r²SCAN", "program": "Our DFT code for the ground state"}, "notes": ["The remaining notes are on the crystal's structure and ground state.", "Ho is calculated as trivalent, with its 4f electrons held in the core, so their moment and levels are left out. Its PAW file is pslibrary's, regenerated with an added f projector that was set by agreement with VASP.", "r²SCAN leaves the 4f electron of trivalent Ce at the Fermi level, which can make an insulator a metal. A partly filled 4f shell has several states in r²SCAN, and a calculation can end in one that is up to 0.1 eV per atom above the lowest.", "Beside the open 4f shell of trivalent Ce, Eu or Yb, the gap in r²SCAN usually opens at the 4f levels, and was 4 to 8 times too narrow in our tests on five oxides.", "r²SCAN can choose the wrong magnetic order, or give one to a crystal that really has none."], "caution": "The crystal's structure or ground state is in some doubt; see the notes after the results.", "structure": {"cell": {"a": 11.041, "b": 3.98, "c": 11.305, "beta": 108.8}, "sites": [["Ce", "2e", 0.0494, 0.25, 0.1944], ["Ho", "2e", 0.1611, 0.25, 0.587], ["Ho", "2e", 0.4422, 0.25, 0.3331], ["Ho", "2e", 0.6792, 0.25, 0.0015], ["S", "2e", 0.1192, 0.25, 0.9631], ["S", "2e", 0.394, 0.25, 0.558], ["S", "2e", 0.478, 0.25, 0.1115], ["S", "2e", 0.7329, 0.25, 0.7714], ["S", "2e", 0.8033, 0.25, 0.2511], ["S", "2e", 0.9178, 0.25, 0.5928]], "relaxed_in": "r²SCAN", "starting_structure": "a calculated one from the Materials Project"}, "ground_state": {"method": "r²SCAN", "program": "our DFT code", "energy_above_hull_meV_per_atom": 0, "magnetic_order_without_the_4f_moments_of_Ho": "ferromagnetic", "kind_of_order_is_decided_in_this_method": false}, "notes_on_the_results": {"notes": ["A strained cell's electrons did not reach self-consistency.", "The remaining notes are on the crystal's structure and ground state.", "The magnetic order is undecided, since the lowest states are too close to rank with confidence.", "The gap depends on the order: in r²SCAN and on the same k-points, another state, with opposed spins and no net moment, has a gap that is 0.06 eV wider."]}, "run_times": {"this_calculation": ["Our DFT code, r²SCAN relaxation in a fixed cell for the elastic constants, with its SCF unconverged, 5 runs (40 atoms, 96 k-points, spin-polarised): 21 to 48 min each on 16 vCPUs (AMD EPYC), summing to 2.7 h.", "Our DFT code, r²SCAN relaxation in a fixed cell for the elastic constants (40 atoms, 96 k-points, spin-polarised, 5 steps): 70 min on 16 vCPUs (AMD EPYC).", "Together these used 62 vCPU-hours."]}}